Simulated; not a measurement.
{"formula": "PtCuAuIn", "space_group": "I-4m2", "property": "electric field gradients and quadrupole couplings", "method": {"name": "r²SCAN", "program": "dft", "known_error": "These runs use's own PAW data, which differ from the ground state's."}, "notes": ["The gradients are for atoms at rest. Vzz is the tensor's principal value of largest size. A coupling is the size of eQVzz/h, for the isotope's tabulated quadrupole moment Q (Stone, IAEA, INDC(NDS)-0833, 2021).", "Spin–orbit coupling is left out, which can move the gradients at and beside Pt, Au and In. In our tests it moved some heavy elements' by next to nothing, and Bi's in Bi₂Se₃ by over half.", "We haven't compared a gradient at Pt with measurement, so the known error doesn't cover it."], "caution": "Some of these results are doubtful; see the notes after them.", "values": {"sites": {"Pt": {"Vzz_1e21_V_per_m2": 5.62, "asymmetry": 0.0}, "Cu": {"Vzz_1e21_V_per_m2": -3.2, "asymmetry": 0.0, "isotope": "63Cu", "quadrupole_coupling_size_MHz": 17.0, "highest_NQR_line_MHz": 8.51}, "Au": {"Vzz_1e21_V_per_m2": 15.4, "asymmetry": 0.0, "Vzz_axis": "along c", "isotope": "197Au", "quadrupole_coupling_size_MHz": 204, "highest_NQR_line_MHz": 102}, "In": {"Vzz_1e21_V_per_m2": -4.26, "asymmetry": 0.0, "isotope": "115In", "quadrupole_coupling_size_MHz": 79.6, "highest_NQR_line_MHz": 13.3}}}, "structure": {"cell": {"a": 4.015, "c": 7.965}, "sites": [["Pt", "2a", 0, 0, 0], ["Cu", "2c", 0, 0.5, 0.25], ["Au", "2b", 0, 0, 0.5], ["In", "2d", 0, 0.5, 0.75]], "relaxed_in": "r²SCAN", "starting_structure": "a calculated one from the Alexandria database"}, "ground_state": {"method": "r²SCAN", "program": "dft", "energy_above_hull_meV_per_atom": 84, "magnetic_order": "none"}, "notes_on_the_results": {"notes": ["By Löwdin's projections in the DFT code, Au's d orbitals hold 9.64 electrons, and dxy + dx²−y² − (dxz + dyz)/2 − dz² is −0.01, with z along the axis of Vzz. These counts move charge from anions to cations, so they compare only between sites with like neighbours, and to about 0.03 electron. A positive imbalance makes Vzz more positive, but uneven p orbitals, which aren't counted, often outweigh it.", "The gradient at Pt is what is left of large parts that cancel.", "The gradient at Au is less sure than the known error says. Those of linear gold(I) were 11 to 38% too small, and those of square-planar gold(III) up to 1.9 mm/s off, most of all where the measured one is near zero.", "At Pt, Cu and In, a coarser mesh of k-points may change the gradient by up to a quarter, or by 0.04 × 10²¹ V/m² where it is small."]}, "run_times": {"this_property": ["r²SCAN single point with electric field gradients (4 atoms, 16,000 k-points): 95 s on 4 vCPUs (Intel Xeon).", "r²SCAN single point with electric field gradients on a coarser k-mesh as a check (4 atoms, 6,400 k-points): 36 s on 4 vCPUs (Intel Xeon).", "r²SCAN single point (4 atoms, 3,456 k-points): 34 s on 4 vCPUs (Intel Xeon).", "Together these used 11 vCPU-minutes."]}}